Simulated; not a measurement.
{"series": "C on P's site in different crystals, at a charge of −1, as a scatterer of heat", "what_changes": "the host, in order of its own conductivity", "about": "These values are gathered from the members' own records, and the series may have further members that aren't given here. A pair of members is compared in the methods that have both. The methods disagree on it if two put it in opposite orders, each by more than any stated margin, and it's otherwise too close to tell if one is within that margin. Signs are counted likewise. A percentage is null where the mean size is within the margin. Agreement between methods doesn't show that they're right.", "quantities": [{"quantity": "the thermal resistivity that 1e20 defects per cm³ add at 300 K, in m K/kW", "methods_and_checks": ["Each value is from VASP's force constants in that method, our T-matrix for one defect, and phono3py's Boltzmann equation, with our own sum over the three lowest branches. HSE06 and PBEsol take part of their force constants from r²SCAN, so the three aren't independent. Scattering by free carriers is left out, and for dopants that give them the measured added resistivity is typically four times r²SCAN's. For other impurities r²SCAN's is typically off by a factor of 1.6, either way. Both missed our pass mark of 1.5. Defects nearly always lower the conductivity, so the tally of signs says little here."], "members": [{"member": "InP", "r²SCAN": 8.79, "HSE06": 7.83, "PBEsol": 9.82}, {"member": "GaP", "r²SCAN": 2.98, "HSE06": 3.02, "PBEsol": 3.66}, {"member": "AlP", "r²SCAN": 4.34, "HSE06": 4.27, "PBEsol": 4.3}, {"member": "BP", "r²SCAN": 0.679, "HSE06": 0.686, "PBEsol": 0.716}], "agreement": {"all methods": {"on_each_member's_sign": {"agree": 4, "disagree": 0}, "on_each_pair's_order": {"agree": 6, "disagree": 0}}, "HSE06 against r²SCAN": {"on_each_member's_sign": {"agree": 4, "disagree": 0}, "on_each_pair's_order": {"agree": 6, "disagree": 0}, "mean_difference": -0.246, "mean_absolute_difference_as_percent_of_the_mean_size": 6.4, "mean_absolute_difference_in_changes_between_members_as_percent_of_their_mean_size": 12.0}, "PBEsol against r²SCAN": {"on_each_member's_sign": {"agree": 4, "disagree": 0}, "on_each_pair's_order": {"agree": 6, "disagree": 0}, "mean_difference": 0.427, "mean_absolute_difference_as_percent_of_the_mean_size": 10.6, "mean_absolute_difference_in_changes_between_members_as_percent_of_their_mean_size": 15.0}}}, {"quantity": "the fall in the conductivity, as a mean over directions, at 300 K with 1e20 defects per cm³, in per cent", "methods_and_checks": ["Each value is from VASP's force constants in that method, our T-matrix for one defect, and phono3py's Boltzmann equation, with our own sum over the three lowest branches. HSE06 and PBEsol take part of their force constants from r²SCAN, so the three aren't independent. Scattering by free carriers is left out, and for dopants that give them the measured added resistivity is typically four times r²SCAN's. For other impurities r²SCAN's is typically off by a factor of 1.6, either way. Both missed our pass mark of 1.5. Defects nearly always lower the conductivity, so the tally of signs says little here."], "members": [{"member": "InP", "r²SCAN": 35.8, "HSE06": 35.5, "PBEsol": 34.0}, {"member": "GaP", "r²SCAN": 23.4, "HSE06": 25.5, "PBEsol": 26.5}, {"member": "AlP", "r²SCAN": 31.8, "HSE06": 31.4, "PBEsol": 26.6}, {"member": "BP", "r²SCAN": 23.5, "HSE06": 26.0, "PBEsol": 25.4}], "agreement": {"margin": 1.0, "all methods": {"on_each_member's_sign": {"agree": 4, "disagree": 0}, "on_each_pair's_order": {"agree": 4, "disagree": 0, "too_close_to_tell": 2}}, "HSE06 against r²SCAN": {"on_each_member's_sign": {"agree": 4, "disagree": 0}, "on_each_pair's_order": {"agree": 5, "disagree": 0, "too_close_to_tell": 1}, "mean_difference": 0.975, "mean_absolute_difference_as_percent_of_the_mean_size": 4.6, "mean_absolute_difference_in_changes_between_members_as_percent_of_their_mean_size": 24.4}, "PBEsol against r²SCAN": {"on_each_member's_sign": {"agree": 4, "disagree": 0}, "on_each_pair's_order": {"agree": 4, "disagree": 0, "too_close_to_tell": 2}, "mean_difference": -0.5, "mean_absolute_difference_as_percent_of_the_mean_size": 10.5, "mean_absolute_difference_in_changes_between_members_as_percent_of_their_mean_size": 62.9}}}, {"quantity": "the guest's mean stiffness against being moved alone, as a change in per cent from that of the atom that it replaces", "methods_and_checks": ["Each value is from VASP's force constants in that method, our T-matrix for one defect, and phono3py's Boltzmann equation, with our own sum over the three lowest branches. HSE06 and PBEsol take part of their force constants from r²SCAN, so the three aren't independent. Scattering by free carriers is left out, and for dopants that give them the measured added resistivity is typically four times r²SCAN's. For other impurities r²SCAN's is typically off by a factor of 1.6, either way. Both missed our pass mark of 1.5."], "members": [{"member": "InP", "r²SCAN": 20.0, "HSE06": 21.0, "PBEsol": 22.0}, {"member": "GaP", "r²SCAN": 20.0, "HSE06": 20.0, "PBEsol": 22.0}, {"member": "AlP", "r²SCAN": 28.0, "HSE06": 28.0, "PBEsol": 32.0}, {"member": "BP", "r²SCAN": -11.0, "HSE06": -8.0, "PBEsol": -8.0}], "agreement": {"margin": 2.0, "all methods": {"on_each_member's_sign": {"agree": 4, "disagree": 0}, "on_each_pair's_order": {"agree": 5, "disagree": 0, "too_close_to_tell": 1}}, "HSE06 against r²SCAN": {"on_each_member's_sign": {"agree": 4, "disagree": 0}, "on_each_pair's_order": {"agree": 5, "disagree": 0, "too_close_to_tell": 1}, "mean_difference": 1.0, "mean_absolute_difference_as_percent_of_the_mean_size": 5.1, "mean_absolute_difference_in_changes_between_members_as_percent_of_their_mean_size": 8.5}, "PBEsol against r²SCAN": {"on_each_member's_sign": {"agree": 4, "disagree": 0}, "on_each_pair's_order": {"agree": 5, "disagree": 0, "too_close_to_tell": 1}, "mean_difference": 2.75, "mean_absolute_difference_as_percent_of_the_mean_size": 13.9, "mean_absolute_difference_in_changes_between_members_as_percent_of_their_mean_size": 6.0}}}]}